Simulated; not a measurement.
{"formula": "TiRuP", "space_group": "Pnma", "property": "electric field gradients and quadrupole couplings", "method": {"name": "r²SCAN", "program": "dft", "known_error": "In our tests on 74 crystals, 83 quadrupole couplings of various elements lay typically 10% from the measured ones, and within 25% four times in five, though small ones can be far off."}, "notes": ["The gradients are for atoms at rest. Vzz is the tensor's principal value of largest size. A coupling is the size of eQVzz/h, for the isotope's tabulated quadrupole moment Q (Stone, IAEA, INDC(NDS)-0833, 2021)."], "caution": "Some of these results are doubtful; see the notes after them.", "values": {"sites": {"Ti": {"Vzz_1e21_V_per_m2": -2.37, "asymmetry": 0.16, "Vzz_axis": "at 31° to its shortest bond (to P)", "isotope": "49Ti", "quadrupole_coupling_size_MHz": 14.1, "highest_NQR_line_MHz": 3.02}, "Ru": {"Vzz_1e21_V_per_m2": 3.3, "asymmetry": 0.11, "isotope": "101Ru", "quadrupole_coupling_size_MHz": 36.8, "highest_NQR_line_MHz": 11.0}, "P": {"Vzz_1e21_V_per_m2": 1.12, "asymmetry": 0.22}}}, "structure": {"cell": {"a": 6.168, "b": 3.755, "c": 7.092}, "sites": [["Ti", "4c", 0.0255, 0.25, 0.1783], ["Ru", "4c", 0.1547, 0.25, 0.5599], ["P", "4c", 0.2701, 0.25, 0.8747]], "relaxed_in": "r²SCAN", "starting_structure": "a calculated one from the Alexandria database"}, "ground_state": {"method": "r²SCAN", "program": "dft", "energy_above_hull_meV_per_atom": 0, "magnetic_order": "none"}, "notes_on_the_results": {"notes": ["At Ru and P, a coarser mesh of k-points may change the gradient by up to a quarter, or by 0.04 × 10²¹ V/m² where it is small."]}, "run_times": {"this_property": ["r²SCAN single point with electric field gradients (12 atoms, 1,120 k-points): 17 s on 16 vCPUs (AMD EPYC).", "r²SCAN single point with electric field gradients (12 atoms, 540 k-points): 31 s on 4 vCPUs (AMD EPYC).", "Together these used 6.6 vCPU-minutes."]}}